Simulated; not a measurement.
{"formula": "Tl2UO2(TeO3)2", "space_group": "P2_1/c", "property": "orbital make-up of the electronic states", "method": {"name": "r²SCAN+rVV10, with Löwdin's projections of the states", "program": "our DFT code", "known_error": "In our tests on 61 crystals, our DFT code and VASP agreed within 0.05 eV on a centre and 1 point on a share nine times in ten, but another choice of orbitals often changes a share by 10 to 60% of itself, and typically moves a centre by 0.1 eV, or by 0.3 for an early metal's d and 0.7 for a metal's p."}, "notes": ["Our DFT code projects the states on free atoms' orbitals, made orthogonal by Löwdin's method, and our own script averages over energy, so counts and shares are approximate.", "A shell's centre is the mean energy of the middle 80% of its filled states, over all its element's atoms, and its marks are the means around their 10% and 90% points. Its count includes its share of the bonds, so a formally empty shell has one too.", "What a shell has below the lowest energy that is counted, as in the 2s bands of N, O and F, is left out, so its count can be short.", "Energies are from the valence-band top, and states are counted down to −12 eV, or −17 for Tl 6s and Te 5s. A shell may have gaps between its marks, so its centre is a mean and needn't be a level. Weight in a distant band can pull a mark far out, and the centre too.", "In reality the 5f states of U are much changed by spin–orbit coupling and by correlation, which are left out, so their figures are only a rough guide.", "The shares of the highest filled and the lowest empty state are means over any states that are degenerate with them. Those within 0.3 eV can differ, since a flatter band nearby can outweigh that state.", "The rest of the states lies in shells that aren't named, such as most elements' outer s, or in no orbital, as between the atoms. Most metals' empty p shells aren't projected on, so their neighbours' counts and shares take in part of that weight.", "The d shell of U is wide enough to take in part of the neighbours' states, so its weight in the filled states can be too high.", "These states are calculated without spin–orbit coupling, which would split Te 5p and Tl 6p.", "The remaining notes are on the crystal's structure and ground state.", "Where empty 5f levels set the gap, that in r²SCAN+rVV10 can be far narrower than a hybrid functional's, and we haven't tested it against measurement.", "With spin–orbit coupling a gap in r²SCAN+rVV10 is usually too narrow, so it needn't be nearer the real one than the gap without."], "caution": "The crystal's structure or ground state is in some doubt; see the notes after the results.", "values": {"filled_shells": {"Tl 6s": {"electrons_per_atom": 1.8, "centre_eV": -2.68, "lower_mark_eV": -5.3, "upper_mark_eV": -0.2}, "Tl 6p": {"electrons_per_atom": 0.6, "centre_eV": -2.89, "lower_mark_eV": -5.5, "upper_mark_eV": -0.7}, "U 6d": {"electrons_per_atom": 1.8, "centre_eV": -3.93, "lower_mark_eV": -5.9, "upper_mark_eV": -2.2}, "U 5f": {"electrons_per_atom": 2.5, "centre_eV": -2.25, "lower_mark_eV": -4.2, "upper_mark_eV": -0.8}, "Te 5s": {"electrons_per_atom": 1.3, "centre_eV": -8.27, "lower_mark_eV": -10.3, "upper_mark_eV": -1.2}, "Te 5p": {"electrons_per_atom": 1.9, "centre_eV": -4.22, "lower_mark_eV": -5.8, "upper_mark_eV": -1.2}, "O 2p": {"electrons_per_atom": 4.7, "centre_eV": -2.67, "lower_mark_eV": -5.3, "upper_mark_eV": -0.9}}, "shares_within_0.3_eV_of_the_valence_band_top_percent": {"O 2p": 55, "Tl 6s": 28, "Te 5p": 4, "U 5f": 4, "Te 5s": 3, "Tl 6p": 3, "the rest": 3}, "shares_within_0.3_eV_of_the_conduction_band_bottom_percent": {"U 5f": 97, "O 2p": 1, "Te 5p": 1, "the rest": 1}, "shares_of_the_highest_filled_state_percent": {"O 2p": 52, "Tl 6s": 22, "Te 5p": 8, "Te 5s": 6, "U 5f": 6, "Tl 6p": 2, "the rest": 4}, "shares_of_the_lowest_empty_state_percent": {"U 5f": 99}}, "structure": {"cell": {"a": 5.454, "b": 8.146, "c": 21.181, "beta": 102.82}, "sites": [["Tl", "4e", 0.0789, 0.1718, 0.3523], ["Tl", "4e", 0.2809, 0.6069, 0.5512], ["U", "4e", 0.1027, 0.6792, 0.357], ["Te", "4e", 0.3185, 0.0696, 0.5514], ["Te", "4e", 0.4869, 0.5778, 0.7353], ["O", "4e", 0.0702, 0.1712, 0.7023], ["O", "4e", 0.121, 0.2499, 0.0694], ["O", "4e", 0.1717, 0.5114, 0.6814], ["O", "4e", 0.2768, 0.5335, 0.4178], ["O", "4e", 0.3267, 0.6025, 0.2865], ["O", "4e", 0.3843, 0.62, 0.888], ["O", "4e", 0.3976, 0.156, 0.4772], ["O", "4e", 0.4617, 0.2315, 0.8247]], "relaxed_in": "r²SCAN+rVV10", "starting_structure": "a measured one from the Crystallography Open Database"}, "ground_state": {"method": "r²SCAN+rVV10", "program": "our DFT code", "energy_above_hull_meV_per_atom": 0, "magnetic_order": "none"}, "notes_on_the_results": {"notes": ["The remaining notes are on the crystal's structure and ground state.", "The ground state's band edges weren't searched for again with spin–orbit coupling, so its gap with that may be too wide."]}, "run_times": {"this_property": ["Our DFT code, r²SCAN+rVV10 single point with density of states (52 atoms, 45 k-points, 210-point k-mesh for the density of states): 6.9 min on 16 vCPUs (Intel Xeon)."]}}